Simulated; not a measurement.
{"formula": "TmPdSn", "space_group": "P-62m", "property": "optical response and colour of a metal", "method": {"name": "r²SCAN", "program": "our DFT code", "known_error": "In our tests on 21 metals, its reflectance near 633 nm missed the measured one by 4 percentage points in the median, but by 19 to 28 in copper, TiN and AuAl₂, and in an earlier test by 38 in VN."}, "notes": ["The spectrum is that of independent particles, without local fields or spin–orbit coupling. The free electrons' damping isn't calculated, but taken as 0.1 eV. The transitions between bands are smeared by 0.1 eV, and their lifetimes, which would smooth peaks and dips, are left out.", "A reflectance is a flat surface's at normal incidence, and the colour is that of its mirror reflection in daylight. They and ε are means over polarisations. The film is free-standing and has that mean ε, and the sunlight is AM1.5G. The sphere is far smaller than the wavelength, and a value for a range is a mean over photon energy. The dip is the lowest clear local minimum from 390 to 750 nm, and its place is only rough.", "The 4f electrons of Tm are held in the core, so every transition from or to them is missing.", "The lowest plasmon is taken as the first energy at which ε₁ rises through zero with an ε₂ under 2, or under 5 if that zero is sharp. The strongest peak of energy loss can lie far higher. Over 8 eV ε₁ often grazes zero, so the plasmon can be many eV wide, and another zero could have counted. Its energy hasn't been tested against measurement.", "The remaining notes are on the crystal's structure and ground state.", "Tm is calculated as trivalent, with its 4f electrons held in the core, so their moment and levels are left out. Its PAW file is pslibrary's, regenerated with an added f projector that was set by agreement with VASP.", "The ground state's values with spin–orbit coupling are our DFT code's without it, plus the changes that VASP finds in r²SCAN, since our DFT code can't add it with our PAW files that hold 4f electrons in the core."], "caution": "The crystal's structure or ground state is in some doubt; see the notes after the results.", "values": {"unscreened_plasma_energy_of_free_electrons_eV": 3.31, "least_unscreened_plasma_energy_over_polarisations_eV": 2.73, "polarisation_of_plasmon_and_onset": "along c", "lowest_plasmon_eV": 14.31, "interband_onset_eV": null, "reflectance_percent": {"450 nm": 42, "550 nm": 47, "633 nm": 58, "650 nm": 60}, "permittivity_at_633_nm": {"ε1": -2.7, "ε2": 18}, "dip_in_reflectance": {"wavelength_nm": 470, "reflectance_percent": 41}, "interband_ε2": {"0.5 eV": 17, "0.75 eV": 8.4, "1 eV": 19, "1.25 eV": 33, "1.5 eV": 35, "2 eV": 17, "3 eV": 16, "5 eV": 7.1}, "plasmonic_quality_−ε1/ε2_at_633_nm": 0.15, "colour_CIELAB": {"L*": 75, "a*": 5, "b*": 7, "C*": 9}, "sunlight_absorbed_by_an_opaque_piece_percent": 46, "daylight_through_a_10_nm_film_percent": 29, "width_of_hyperbolic_range_eV": 0.0, "absorption_of_a_small_sphere_in_water_um2_per_um3": {"400 to 700 nm": 15, "700 to 1350 nm": 3.0}, "mean_interband_ε2_from_800_to_2500_nm": 23}, "structure": {"cell": {"a": 7.438, "c": 3.946}, "sites": [["Tm", "3f", 0.406, 0, 0], ["Pd", "1a", 0, 0, 0], ["Pd", "2d", "1/3", "2/3", 0.5], ["Sn", "3g", 0.7403, 0, 0.5]], "relaxed_in": "r²SCAN", "starting_structure": "a calculated one from the Materials Project"}, "ground_state": {"method": "r²SCAN", "program": "our DFT code", "energy_above_hull_meV_per_atom": 0, "magnetic_order_without_4f_moments": "none"}, "notes_on_the_results": {"notes": ["The free electrons' plasma energy is 3.31 eV (2.7 across c and 4.2 along c). The plasmon is given for light polarised along c, where the crystal conducts best. That polarisation's ε₁ first rises through zero at 0.68 eV, but with an ε₂ of 7.7 that is too damped to count as a plasmon. The lowest zero that is sharp, or has little loss, is the plasmon at 14.31 eV.", "Up to 8 eV, the mean ε₂ of the transitions between bands has local peaks of 42 at 1.4 eV and 17 at 3.2 eV. For light polarised along c, the ε₂ of the transitions between bands is already over 1 at 0.3 eV, the lowest energy that is looked at, so no onset is given. A clear window, in which it stays under 1 just above the plasmon, is looked for only where the plasmon lies under 5 eV.", "At 633 nm, by axis, ε is 0.98 + 21i across c and −10 + 12i along c. Depending on the polarisation, it reflects 54% across c and 67% along c, a contrast of 13 points.", "The absorption of a small sphere of it in water has no strong, clear peak between 0.5 and 5 eV, but rises to 73 μm² per μm³ by 5 eV. The sphere's plasmon needs ε₁ near −3.5 and a small ε₂.", "From 1.37 eV to 2.39 eV, ε₁ is negative for one polarisation and positive for another, and that is the widest of several such stretches. But to count as hyperbolic it has to be larger in size than ε₂ in both, and no such range is 0.05 eV wide. Within that stretch it comes nearest at 1.56 eV, where ε is 13 + 29i across c and −20 + 34i along c.", "The remaining notes are on the crystal's structure and ground state.", "Learned potentials relaxed some other structures of this formula and put them higher, and DFT didn't calculate them, so one may still be lower."]}, "run_times": {"this_property": ["Our DFT code, r²SCAN single point with independent-particle optics (9 atoms, 396 k-points, 85 empty bands): 69 min on 4 vCPUs (AMD EPYC)."]}}